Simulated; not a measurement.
{"material": "amorphous Ge₄₃Se₅₇", "nominal_atomic_percent": {"Ge": 43.0, "Se": 57.0}, "how_its_cells_were_made": "A learned potential (a NEP) cooled 6 melts of about 100 atoms (starting temperature 1200 K) at 0.7 K/ps, under 0.3 GPa, and another, PET-MAD, annealed them. VASP, in r²SCAN+rVV10 without spin, then relaxed each glass's atoms and volume at 0 K. The melts were cooled under a load, which was chosen to bring six trial glasses near their measured densities. So fast a quench leaves more disorder than a real glass has, and the composition may really crystallise or unmix.", "cells": 6, "density": {"method": "The volume that VASP's r²SCAN+rVV10 gave after the learned potential's quench.", "known_error": "It was about 4% under the measured density in 32 chalcogenide glasses and films.", "g_per_cm3": 4.59}, "thermal_conductivity": {"method": "Calculated by the harmonic theory of Allen and Feldman, in r²SCAN+rVV10 without spin, by our plane-wave PAW DFT code. That relaxed each cell's atoms again at its volume, to 0.003 eV/Å, and found its force constants by perturbation theory, at 300 eV and Γ. They were interpolated to 4×4×4 wavevectors, with the long-ranged forces of the Born charges. A mode's diffusivity sums its couplings to the others by the heat flux, and we gave that sum's delta function a Gaussian's standard deviation of 0.41 to 0.42 meV, which is four spacings of the lower half of the modes. The modes have Bose–Einstein statistics, and the structure is frozen at every temperature. Anharmonicity, the long free paths of sound waves, any electrons' heat and a film's interfaces are left out.", "known_error": "It usually reads low, and it failed its check on changes. For about 35 chalcogenide glasses and films at room temperature, it gave a median of about 0.75 of the measured value, and 0.6 to 1.15 for eight in ten. Most bulk selenides read about 0.7, as did Ge₂Sb₂Te₅, the best-measured film, while one laboratory's films and two Te-rich glasses mostly read high. It followed the changes among bulk Ge–Ga–Se glasses, but among like tellurides it did worse than assuming none. Other temperatures are unchecked, and many such glasses soften or crystallise below 600 K.", "numerical_tests": "In tests on about ten chalcogenide cells, another k-point moved the value at 300 K by up to 4%, and the recommended 500 eV by about 1% at most. Leaving out the Born charges' forces lowered it by 2 to 6%. VASP's force constants, with our own sum, gave 7% more in one cell. Twice the atoms moved GeSe₂'s by −1 ± 3%.", "at_300_k_w_per_m_k": 0.184, "its_standard_error_over_the_cells": 0.005, "by_cell_at_300_k_w_per_m_k": {"1": 0.184, "2": 0.207, "3": 0.178, "4": 0.185, "5": 0.183, "6": 0.169}, "thermal_diffusivity_at_300_k_mm2_per_s": 0.129, "by_temperature_w_per_m_k": {"100 K": 0.163, "150 K": 0.175, "200 K": 0.18, "250 K": 0.183, "300 K": 0.184, "400 K": 0.186, "500 K": 0.187, "600 K": 0.187}}, "minimum_thermal_conductivity": {"method": "Cahill and Pohl's formula, for comparison, with the speeds of sound from Voigt's averages of VASP's r²SCAN+rVV10 elastic constants. For those a learned potential proposed how the ions follow a strain.", "known_error": "It reads high. For about 35 chalcogenides, the value at 300 K was a median 1.3 times the measured one, and 1.1 to 2.1 for eight in ten. Such cells' Young's moduli average about 14% under the measured ones, so the speeds are probably a little low.", "longitudinal_and_transverse_speeds_km_per_s": [2.61, 1.45], "at_300_k_w_per_m_k": 0.33, "at_high_temperature_w_per_m_k": 0.34}, "thermodynamics": {"method": "Our harmonic sums over the same r²SCAN+rVV10 modes of our DFT code, at constant volume.", "known_error": "They weren't checked against measurements. They leave out anharmonicity, expansion, the glass transition and the configurational entropy.", "heat_capacity_j_per_g_k": {"100 K": 0.228, "150 K": 0.272, "200 K": 0.293, "250 K": 0.304, "300 K": 0.311, "400 K": 0.318, "500 K": 0.321, "600 K": 0.323}, "vibrational_entropy_at_300_k_j_per_k_and_mole_of_atoms": 40.2, "zero_point_energy_mev_per_atom": 26.7}, "vibrations": {"method": "Our sums over the same harmonic r²SCAN+rVV10 modes and Allen–Feldman diffusivities of our DFT code, with the cells pooled. A participation ratio is 1 where all atoms share a mode's energy equally.", "known_error": "They weren't checked against measurements. In four cells of various glasses, VASP's wavenumbers agreed within about 5 cm⁻¹ (root mean square). So small a cell describes the lowest band poorly, and overstates a localised mode's participation ratio.", "columns": ["per cent of the modes", "their mean diffusivity in mm²/s", "per cent of the conductivity at 300 K", "their mean participation ratio at Γ", "per cent of the infrared intensity at Γ, by the Born charges of every cell"], "by_wavenumber_per_cm": {"0 to 20": [1.5, 0.627, 7.6, 0.39, 0.4], "20 to 40": [6.9, 0.339, 19.1, 0.5, 1.3], "40 to 60": [9.7, 0.247, 19.4, 0.48, 2.3], "60 to 80": [10.9, 0.187, 16.5, 0.48, 3.8], "80 to 100": [10.9, 0.143, 12.5, 0.47, 5.1], "100 to 120": [8.7, 0.114, 7.9, 0.43, 5.2], "120 to 140": [5.9, 0.083, 3.9, 0.33, 6.3], "140 to 160": [4.6, 0.052, 1.9, 0.2, 8.2], "160 to 180": [5.0, 0.05, 1.9, 0.18, 10.9], "180 to 200": [7.4, 0.048, 2.7, 0.23, 10.0], "200 to 220": [6.9, 0.044, 2.3, 0.22, 10.1], "220 to 240": [4.3, 0.027, 0.9, 0.13, 8.5], "240 to 260": [4.3, 0.034, 1.1, 0.15, 9.4], "260 to 280": [5.0, 0.031, 1.1, 0.15, 7.6], "280 to 300": [5.4, 0.026, 1.0, 0.12, 6.9], "300 to 320": [2.6, 0.02, 0.4, 0.08, 3.8], "320 to 340": [0.1, 0.001, 0.0, 0.04, 0.1]}}, "dielectric_response": {"method": "Perturbation theory in r²SCAN+rVV10 by our DFT code, on one shifted k-point, with the ions' part from the harmonic modes at Γ. One soft mode can dominate that part in a cell, so these are medians over every cell.", "known_error": "These weren't checked against measurements, and defect levels in a quenched cell's gap can inflate them. In 99 chalcogenide cells the electronic constant was a median 6% above that of a method in VASP, and the static one 9%. In cells 3, 5 and 6, the program warned that the k-points may be too few for this response.", "electronic_dielectric_constant": 9.17, "static_dielectric_constant": 17.6, "mean_born_charges_e": {"Ge": 2.29, "Se": -1.73}}, "run_times": ["r²SCAN+rVV10 relaxation, perturbation theory with a field and Allen–Feldman sums in our DFT code, 6 runs (100 atoms): 905 to 1,008 s each on 16 vCPUs (AMD EPYC)."]}